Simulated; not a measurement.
{"formula": "CdMn2O4", "space_group": "I4_1/amd", "property": "band gap and magnetic moments under pressure", "method": {"name": "r²SCAN+U (U = 1.7 eV on Mn), from cells of slightly less and more volume with the shape and atoms relaxed, at 0 K", "program": "dft", "known_error": "In our tests of r²SCAN on nine mostly stiff crystals without moments, the gap's dE/d ln V was on average 1.0 eV from the measured one and its dE/dP 7 meV per GPa, though a soft crystal's error per GPa can be many times that, and those tests say nothing of a magnet's slopes."}, "notes": ["The remaining notes are on the crystal's structure and ground state.", "In our tests on oxides, the gap in r²SCAN with a U missed measured ones by 0.5 eV on average, and was about as often too wide as too narrow.", "r²SCAN+U can choose the wrong magnetic order, or give one to a crystal that really has none."], "caution": "The crystal's structure or ground state is in some doubt; see the notes after the results.", "values": {"gap_slope_with_pressure_meV_per_GPa": -19.7, "gap_slope_with_log_volume_eV": 2.57, "least_direct_gap_slope_with_log_volume_eV": 2.55, "log_moment_slope_with_log_volume": 0.21, "hydrostatic_bulk_modulus_GPa": 130}, "structure": {"origin_choice": 2, "cell": {"a": 5.837, "c": 9.866}, "sites": [["Cd", "4a", 0, 0.75, 0.125], ["Mn", "8d", 0, 0, 0.5], ["O", "16h", 0, 0.0335, 0.2656]], "relaxed_in": "r²SCAN+U (U = 1.7 eV on Mn)", "starting_structure": "a calculated one from the Materials Project"}, "ground_state": {"method": "r²SCAN+U", "program": "dft", "energy_above_hull_meV_per_atom": 0, "band_gap_eV": 1.48, "magnetic_order": "antiferromagnetic"}, "notes_on_the_results": {"notes": ["With 2% less and more volume (steps of 0.02 in ln V), and the shape and atoms relaxed, in the same magnetic order, the pressure changes by +2.75 and −2.47 GPa, which is a bulk modulus of 130 GPa. Each 1% of volume changes a by 0.27% and c by 0.47%.", "The r²SCAN+U gap changes by −53 meV when squeezed and by +50 meV when stretched, so dE/d ln V is 2.57 eV and dE/dP is −19.7 meV per GPa.", "The least direct gap changes by −53 meV when squeezed and by +49 meV when stretched, so its dE/d ln V is 2.55 eV and its dE/dP is −19.5 meV per GPa.", "The integral of the spin density's size, which is 1.18 μB per atom, changes by −0.41% when squeezed and by +0.41% when stretched, so d ln m/d ln V is 0.21.", "The remaining notes are on the crystal's structure and ground state.", "Learned potentials relaxed some other structures of this formula and put them higher, and DFT didn't calculate them, so one may still be lower.", "In its magnetic order, a distortion strains the crystal by up to 0.6%, which is averaged out in the structure that is given."]}, "run_times": {"this_property": ["r²SCAN+U relaxation in a fixed cell, 8 runs (14 atoms, 245 k-points, spin-polarised): from 18 s (1 step) to 43 s (4 steps) on 16 vCPUs (AMD EPYC), summing to 3.7 min.", "r²SCAN+U single point with band energies, 3 runs (14 atoms, 245 k-points, bands at 80 k-points, spin-polarised): 19 to 39 s each on 16 vCPUs, summing to 81 s.", "Together these used 80 vCPU-minutes."]}}